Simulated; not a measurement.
{"formula": "Rh2Ge3S3", "space_group": "R-3", "property": "electric field gradients and quadrupole couplings", "method": {"name": "r²SCAN", "program": "dft", "known_error": "In our tests on 74 crystals, 83 quadrupole couplings of various elements lay typically 10% from the measured ones, and within 25% four times in five, though small ones can be far off."}, "notes": ["The gradients are for atoms at rest. Vzz is the tensor's principal value of largest size. A coupling is the size of eQVzz/h, for the isotope's tabulated quadrupole moment Q (Stone, IAEA, INDC(NDS)-0833, 2021). A site's number counts its element's sites in the structure's order."], "caution": "Some of these results are doubtful; see the notes after them.", "values": {"sites": {"Rh1": {"Vzz_1e21_V_per_m2": -2.79, "asymmetry": 0.0}, "Rh2": {"Vzz_1e21_V_per_m2": -1.02, "asymmetry": 0.13}, "Ge1": {"Vzz_1e21_V_per_m2": -22.1, "asymmetry": 0.62, "isotope": "73Ge", "quadrupole_coupling_size_MHz": 105, "highest_NQR_line_MHz": 16.9}, "Ge2": {"Vzz_1e21_V_per_m2": -22.0, "asymmetry": 0.61, "isotope": "73Ge", "quadrupole_coupling_size_MHz": 104, "highest_NQR_line_MHz": 16.8}, "S1": {"Vzz_1e21_V_per_m2": 2.8, "asymmetry": 0.83, "Vzz_axis": "at 17° to its shortest bond (to Ge)", "isotope": "33S", "quadrupole_coupling_size_MHz": 4.7, "highest_NQR_line_MHz": 2.6}, "S2": {"Vzz_1e21_V_per_m2": 2.59, "asymmetry": 0.8, "Vzz_axis": "towards a neighbouring Ge", "isotope": "33S", "quadrupole_coupling_size_MHz": 4.35, "highest_NQR_line_MHz": 2.4}}}, "structure": {"cell": {"a": 11.743, "c": 14.449}, "sites": [["Rh", "6c", 0, 0, 0.2489], ["Rh", "18f", 0.0007, 0.4988, 0.7527], ["Ge", "18f", 0.0173, 0.1801, 0.3392], ["Ge", "18f", 0.0564, 0.599, 0.6018], ["S", "18f", 0.0259, 0.1883, 0.8339], ["S", "18f", 0.0501, 0.5959, 0.0953]], "relaxed_in": "r²SCAN", "starting_structure": "a calculated one from the Materials Project"}, "ground_state": {"method": "r²SCAN", "program": "dft", "energy_above_hull_meV_per_atom": 0, "magnetic_order": "none"}, "notes_on_the_results": {"notes": ["By Löwdin's projections, S1's p orbital along the axis of Vzz holds 1.41 electrons, and the two across it 1.52 each on average; S2's p orbital along the axis of Vzz holds 1.41 electrons, and the two across it 1.52 each on average. These counts move charge from anions to cations, so they compare only between sites with like neighbours, and to about 0.03 electron. In our tests an imbalance of under 0.2 electron followed the gradient poorly.", "Where the asymmetry is near 1, Vzz's sign and axis say little.", "The remaining notes are on the crystal's structure and ground state.", "At its size, the gap in r²SCAN is typically 20 to 40% too narrow, by our tests, and can be under half the real one."]}, "run_times": {"this_property": ["r²SCAN single point with electric field gradients (32 atoms, 81 k-points): 14 s on 16 vCPUs (AMD EPYC).", "r²SCAN single point (32 atoms, 81 k-points): 20 s on 16 vCPUs (AMD EPYC).", "Together these used 9.1 vCPU-minutes."]}}